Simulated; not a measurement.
{"formula": "TlAc(SeO3)2", "space_group": "R-3", "property": "band gap", "method": {"name": "HSE06, without phonons or spin–orbit coupling, but for the values that name the coupling", "program": "dft", "known_error": "In our tests on 56 compounds of Tl, Pb or Bi, HSE06 without spin–orbit coupling missed the measured gap by 0.5 eV on average, and was usually too wide."}, "notes": ["The change that spin–orbit coupling makes to the gap is from HSE06 made self-consistent with it.", "In our tests on 16 gaps under 4 eV, HSE06 with the coupling was 0.2 eV narrower than measured on average, and it can be 1 eV narrower in an ionic crystal.", "Coordinates of k are in the reciprocal axes of the conventional cell."], "structure": {"cell": {"a": 5.813, "c": 19.748}, "sites": [["Tl", "3a", 0, 0, 0], ["Ac", "3b", 0, 0, 0.5], ["Se", "6c", 0, 0, 0.2779], ["O", "18f", 0.0365, 0.2812, 0.2415]], "relaxed_in": "r²SCAN", "starting_structure": "a calculated one from the Alexandria database"}, "values": {"band_gap_eV": 4.87, "gap_type": "indirect", "valence_top_at": "zone-boundary point k = (0, 0, 1.5)", "conduction_bottom_at": "zone-boundary point k = (0.5, 0, 0.5)", "least_direct_gap_eV": 5.03, "least_direct_gap_at": "zone-boundary point k = (0.5, 0, 0.5)", "band_gap_with_spin_orbit_eV": 4.67, "least_direct_gap_with_spin_orbit_eV": 4.75}, "ground_state": {"method": "r²SCAN", "program": "dft", "energy_above_hull_meV_per_atom": 77, "band_gap_eV": 4.03, "band_gap_with_spin_orbit_eV": 3.83, "magnetic_order": "none"}, "run_times": {"this_property": ["HSE06 single point with band energies, 2 runs (10 atoms, 25 k-points): 16 s (bands at 2 k-points) and 40 s (bands at 5 k-points) on 16 vCPUs (Intel Xeon).", "HSE06+SOC single point with band energies (10 atoms, 25 k-points, bands at 2 k-points): 2.8 min on 32 vCPUs (Intel Xeon).", "Together these used 1.7 vCPU-hours."]}}